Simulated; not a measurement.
{"formula": "La3RhAu2", "space_group": "C2/m", "property": "electric field gradients and quadrupole couplings", "method": {"name": "r²SCAN", "program": "dft", "known_error": "These runs use's own PAW data, which differ from the ground state's."}, "notes": ["The gradients are for atoms at rest. Vzz is the tensor's principal value of largest size. A coupling is the size of eQVzz/h, for the isotope's tabulated quadrupole moment Q (Stone, IAEA, INDC(NDS)-0833, 2021). A site's number counts its element's sites in the structure's order.", "Spin–orbit coupling is left out, which can move the gradients at and beside Au. In our tests it moved some heavy elements' by next to nothing, and Bi's in Bi₂Se₃ by over half."], "caution": "Some of these results are doubtful; see the notes after them.", "structure": {"cell": {"a": 7.464, "b": 12.804, "c": 7.548, "beta": 108.87}, "sites": [["La", "4i", 0.2811, 0, 0.7792], ["La", "8j", 0.2444, 0.323, 0.7647], ["Rh", "4g", 0, 0.331, 0], ["Au", "2a", 0, 0, 0], ["Au", "2d", 0, 0.5, 0.5], ["Au", "4h", 0, 0.1534, 0.5]], "relaxed_in": "r²SCAN", "starting_structure": "a calculated one from the Alexandria database"}, "values": {"sites": {"La1": {"Vzz_1e21_V_per_m2": -1.05, "asymmetry": 0.24, "isotope": "139La", "quadrupole_coupling_size_MHz": 5.23, "highest_NQR_line_MHz": 1.11}, "La2": {"Vzz_1e21_V_per_m2": -0.82, "asymmetry": 0.8, "isotope": "139La", "quadrupole_coupling_size_MHz": 4.06, "highest_NQR_line_MHz": 0.811}, "Rh": {"Vzz_1e21_V_per_m2": -2.2, "asymmetry": 0.29}, "Au1": {"Vzz_1e21_V_per_m2": 1.83, "asymmetry": 0.45, "Vzz_axis": "at 20° to its shortest bond (to La)", "isotope": "197Au", "quadrupole_coupling_size_MHz": 24.3, "highest_NQR_line_MHz": 12.5}, "Au2": {"Vzz_1e21_V_per_m2": 7.34, "asymmetry": 0.64, "Vzz_axis": "towards a neighbouring La", "isotope": "197Au", "quadrupole_coupling_size_MHz": 97.0, "highest_NQR_line_MHz": 51.7}, "Au3": {"Vzz_1e21_V_per_m2": 4.68, "asymmetry": 0.49, "Vzz_axis": "at 46° to its shortest bond (to La)", "isotope": "197Au", "quadrupole_coupling_size_MHz": 62.0, "highest_NQR_line_MHz": 32.2}}}, "ground_state": {"method": "r²SCAN", "program": "dft", "energy_above_hull_meV_per_atom": 46, "magnetic_order": "none"}, "notes_on_the_results": {"notes": ["At Au1, a coarser mesh of k-points changes the gradient by 7%.", "By Löwdin's projections in the DFT code, Au1's d orbitals hold 9.60 electrons, and dxy + dx²−y² − (dxz + dyz)/2 − dz² is +0.02, with z along the axis of Vzz; Au2's d orbitals hold 9.61 electrons, and dxy + dx²−y² − (dxz + dyz)/2 − dz² is +0.02, with z along the axis of Vzz; Au3's d orbitals hold 9.62 electrons, and dxy + dx²−y² − (dxz + dyz)/2 − dz² is +0.02, with z along the axis of Vzz. These counts move charge from anions to cations, so they compare only between sites with like neighbours, and to about 0.03 electron. A positive imbalance makes Vzz more positive, but uneven p orbitals, which aren't counted, often outweigh it.", "The gradient at Au1, Au2 and Au3 is less sure than the known error says. Those of linear gold(I) were 11 to 38% too small, and those of square-planar gold(III) up to 1.9 mm/s off, most of all where the measured one is near zero.", "At La1, La2 and Rh, a coarser mesh of k-points may change the gradient by up to a quarter, or by 0.04 × 10²¹ V/m² where it is small."]}, "run_times": {"this_property": ["r²SCAN single point with electric field gradients (12 atoms, 576 k-points): 57 s on 16 vCPUs (Intel Xeon).", "r²SCAN single point with electric field gradients on a coarser k-mesh as a check (12 atoms, 256 k-points): 1.9 min on 4 vCPUs (Intel Xeon).", "r²SCAN single point (12 atoms, 256 k-points): 28 s on 16 vCPUs (AMD EPYC).", "Together these used 30 vCPU-minutes."]}}